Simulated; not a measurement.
{"formula": "C15H19NO5", "space_group": "P-1", "property": "Bader charges", "method": {"name": "r²SCAN+rVV10, with Bader's analysis of the density", "program": "our DFT code", "known_error": "In our tests on over 100 crystals, our DFT code's and VASP's mean charges of an element differed by 0.01 e in the median, and by about 0.3 e at most, in perchlorates, where our DFT code's match a calculation with all the electrons."}, "notes": ["Sites are numbered by element in the order of the structure's list, and are given only where an element's atoms differ by 0.05 e or more.", "A Bader charge is not an oxidation state: in a salt it's usually smaller, and in an alloy it also counts how the atoms share the space.", "Our own script averages the atoms' charges, and gives any maximum of the density on a bond between two like atoms of a non-metal or metalloid to those atoms.", "The remaining notes are on the crystal's structure and ground state.", "In a crystal of molecules, the gap in r²SCAN+rVV10 was typically 35 to 45% narrower than by G₀W₀ in our tests."], "values": {"mean_charges_e": {"C": 0.2, "H": 0.06, "O": -0.9, "N": 0.37}, "charges_of_unlike_sites_e": {"C1": 0.39, "C2": 0.02, "C3": 0.02, "C4": 1.65, "C5": 0.55, "C6": -0.03, "C7": 0.01, "C8": -0.01, "C9": 0.0, "C10": 0.03, "C11": 0.03, "C12": 0.03, "C13": 0.01, "C14": 0.21, "C15": 0.03, "H1": 0.0, "H2": 0.07, "H3": -0.01, "H4": -0.02, "H5": -0.01, "H6": 0.0, "H7": 0.02, "H8": 0.1, "H9": 0.11, "H10": -0.01, "H11": 0.16, "H12": 0.15, "H13": -0.02, "H14": 0.03, "H15": 0.02, "H16": 0.61, "H17": 0.02, "H18": 0.01, "H19": 0.0, "O1": -1.13, "O2": -1.23, "O3": -0.47, "O4": -1.17, "O5": -0.52}, "mean_basin_volumes_Å3": {"C": 8.6, "H": 6.3, "O": 15.6, "N": 6.7}}, "structure": {"cell": {"a": 7.055, "b": 7.186, "c": 15.199, "alpha": 90.18, "beta": 86.51, "gamma": 62.31}, "sites": [["C", "2i", 0.0172, 0.4849, 0.2781], ["C", "2i", 0.0605, 0.8558, 0.6214], ["C", "2i", 0.1429, 0.1177, 0.4205], ["C", "2i", 0.1663, 0.4969, 0.1359], ["C", "2i", 0.2023, 0.3696, 0.6773], ["C", "2i", 0.2013, 0.6261, 0.067], ["C", "2i", 0.2068, 0.4066, 0.3361], ["C", "2i", 0.2166, 0.808, 0.0875], ["C", "2i", 0.2301, 0.5515, 0.9797], ["C", "2i", 0.2491, 0.4491, 0.5904], ["C", "2i", 0.2657, 0.6532, 0.5942], ["C", "2i", 0.2613, 0.9154, 0.0205], ["C", "2i", 0.2689, 0.6599, 0.912], ["C", "2i", 0.2837, 0.8402, 0.9342], ["C", "2i", 0.2905, 0.1781, 0.3631], ["H", "2i", 0.0318, 0.8716, 0.6932], ["H", "2i", 0.0113, 0.353, 0.2452], ["H", "2i", 0.0913, 0.9869, 0.6032], ["H", "2i", 0.0994, 0.2027, 0.4846], ["H", "2i", 0.1284, 0.4635, 0.5454], ["H", "2i", 0.1682, 0.514, 0.3935], ["H", "2i", 0.2054, 0.2175, 0.664], ["H", "2i", 0.1975, 0.8633, 0.1555], ["H", "2i", 0.2235, 0.4069, 0.9659], ["H", "2i", 0.2391, 0.9518, 0.4349], ["H", "2i", 0.2759, 0.0552, 0.0351], ["H", "2i", 0.291, 0.6045, 0.8439], ["H", "2i", 0.3227, 0.6725, 0.5278], ["H", "2i", 0.3381, 0.4159, 0.2978], ["H", "2i", 0.3905, 0.6351, 0.6375], ["H", "2i", 0.3634, 0.2502, 0.7808], ["H", "2i", 0.3416, 0.0786, 0.3027], ["H", "2i", 0.4015, 0.324, 0.5615], ["H", "2i", 0.4372, 0.1353, 0.3971], ["O", "2i", 0.0499, 0.6086, 0.2074], ["O", "2i", 0.2377, 0.3075, 0.1264], ["O", "2i", 0.3208, 0.9017, 0.7868], ["O", "2i", 0.3666, 0.3406, 0.734], ["O", "2i", 0.3524, 0.1063, 0.8828], ["N", "2i", 0.3221, 0.9562, 0.8628]], "relaxed_in": "r²SCAN+rVV10", "starting_structure": "a measured one from the Crystallography Open Database"}, "ground_state": {"method": "r²SCAN+rVV10", "program": "our DFT code", "energy_above_hull_meV_per_atom": 244, "magnetic_order": "none"}, "notes_on_the_results": {"notes": ["The basins leave out 2% of the cell, where the density is under 0.001 electrons per bohr³.", "The remaining notes are on the crystal's structure and ground state.", "Its volume ends 8% smaller than in the measured structure from which it began. The calculation leaves out thermal and zero-point expansion."]}, "run_times": {"this_property": ["Our DFT code, r²SCAN+rVV10 single point with Bader charges (80 atoms, 60 k-points): 44 s on 16 vCPUs (Intel Xeon)."]}}